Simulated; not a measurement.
{"formula": "Mg3As2", "space_group": "Ia-3", "property": "point defect", "of": {"defect": "Zn on Mg's site"}, "method": {"name": "r²SCAN supercell at one k-point, searched from several starting structures in PBEsol, corrected for its size, and set against HSE06's band edges", "program": "VASP 6.6.1, with our DFT code for the band edges and the permittivity, and pydefect 0.10.1 for the correction"}, "notes": ["Aligned by the mean electrostatic potential, HSE06's valence-band top lies 0.24 eV below r²SCAN's, and its conduction-band bottom 0.03 eV below r²SCAN's, whose gap is 1.85 eV with the supercell's settings. Unless it is said below, a deep level stays put while those edges move, so its depth changes by that edge's shift.", "An electron that might trap itself beside it wasn't sought. Only the nearest neighbours are listed, so longer bonds may be left out.", "The remaining notes are on the crystal's structure and ground state.", "The gap in r²SCAN is typically 20 to 30% too narrow, by our tests."], "structure": {"cell": {"a": 12.362}, "sites": [["Mg", "48e", 0.105, 0.1357, 0.6295], ["As", "8a", 0, 0, 0], ["As", "24d", 0.2722, 0, 0.25]], "relaxed_in": "r²SCAN", "starting_structure": "a calculated one from the Materials Project"}, "values": {"host_band_gap_eV": 2.05, "stable_charges": [0], "transition_levels": [], "formation_energy_with_fermi_level_at_valence_band_top_eV": {"+2": 0.77, "0": 0.21, "-2": 5.06}, "formation_energy_with_fermi_level_in_mid_gap_eV": 0.21, "growth_for_these_energies": {"favours_the_defect": "most", "chemical_potentials_from_elements_at_0_K_eV": {"Zn": -0.3, "Mg": -1.2}, "in_equilibrium_with": ["solid MgZn₂As₂ (structure by analogy)"]}}, "ground_state": {"method": "r²SCAN", "program": "our DFT code", "energy_above_hull_meV_per_atom": 0, "magnetic_order": "none"}, "notes_on_the_results": {"notes": ["Charges from +2 to −2 were calculated, in a supercell of 80 atoms whose images lie 12.4 Å apart. There, at one mean-value k-point, away from Γ, VASP relaxed 19 defect structures with PBEsol, and then, with r²SCAN, the best at each charge that the defect held. A relaxation stops, often at its first step in the second functional, once it is predicted to gain under 4 meV more in the first or 8 meV in the second, and that gain is counted. One that runs out of steps may have up to 50 meV left. The size correction (after Kumagai and Oba) uses a static permittivity of 11.7.", "The defect is neutral at every Fermi level, with no level in the gap. No positive state was found to be stable in the gap (though the crossing (+2/0) lies only 0.28 eV inside the valence band). No negative state was found to be stable in the gap (though the crossing (0/−2) lies only 0.38 eV inside the conduction band).", "At a charge of 0, it has 4 As at 2.53 to 2.63 Å, where Mg had 4 As at 2.61 to 2.71 Å.", "At a charge of +2 it or the atoms near it can rearrange, but the best such structure that was found misses being stable by 0.56 eV where it comes nearest: it has 4 As at 2.42 to 2.61 Å and 1 Mg at 2.83 Å, where Mg had 4 As at 2.61 to 2.71 Å, and lies 0.7 Å off the site, and one As atom has moved 1.1 Å towards the defect's site, and two As have formed a bond of 2.64 Å."], "on_the_method": {"known_error": "This sort of defect wasn't checked systematically, but donors' levels deeper than 0.1 eV were 0.4 eV from measured ones on average, and anion vacancies' 0.6 eV; formation energies were 0.5 eV off for Schottky and Frenkel pairs, nearly all in halides, and a like calculation of neutral oxygen vacancies was 0.8 eV off."}}, "run_times": {"this_property": ["Our DFT code, r²SCAN single point (40 atoms, 3×3×3 k-mesh): 24 s on 4 vCPUs (Intel Xeon).", "Our DFT code, HSE06 single point (40 atoms, 2×2×2 k-mesh): 64 s on 32 vCPUs (Intel Xeon).", "Our DFT code, r²SCAN single point with band energies (40 atoms, 3×3×3 k-mesh, bands at 4 k-points): 10 s on 16 vCPUs (Intel Xeon).", "Our DFT code, r²SCAN DFPT Γ-point phonons, permittivity and Born charges with their ground state (40 atoms, 3×3×3 k-mesh, further k-points of its own for the field's response): 2.6 min on 16 vCPUs (AMD EPYC).", "pydefect, finite-size charge corrections, 16 runs: 2 to 3 s each on 4 vCPUs (AMD EPYC), summing to 39 s.", "Its runs, timed or not, include those on the perfect crystal, and any on an element, but not those behind its hull of competing phases."]}}